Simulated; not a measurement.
{"formula": "Ca4Sb2O", "space_group": "I4/mmm", "property": "Bader charges", "method": {"name": "r²SCAN+rVV10, with Bader's analysis of the density", "program": "our DFT code", "known_error": "In our tests on over 100 crystals, our DFT code's and VASP's mean charges of an element differed by 0.01 e in the median, and by about 0.3 e at most, in perchlorates, where our DFT code's match a calculation with all the electrons."}, "notes": ["A Bader charge is not an oxidation state: in a salt it's usually smaller, and in an alloy it also counts how the atoms share the space.", "Our own script averages the atoms' charges, and gives any maximum of the density on a bond between two like atoms of a non-metal or metalloid to those atoms.", "The values leave out spin–orbit coupling.", "The remaining notes are on the crystal's structure and ground state.", "The gap in r²SCAN+rVV10 is typically 20 to 30% too narrow, by our tests.", "With spin–orbit coupling a gap in r²SCAN+rVV10 is usually too narrow, so it needn't be nearer the real one than the gap without."], "values": {"mean_charges_e": {"Ca": 1.42, "Sb": -2.07, "O": -1.55}, "mean_basin_volumes_Å3": {"Ca": 14.3, "Sb": 51.6, "O": 16.2}}, "structure": {"cell": {"a": 4.669, "c": 16.207}, "sites": [["Ca", "4c", 0, 0.5, 0], ["Ca", "4e", 0, 0, 0.1651], ["Sb", "4e", 0, 0, 0.3607], ["O", "2a", 0, 0, 0]], "relaxed_in": "r²SCAN+rVV10", "starting_structure": "a measured one from the Crystallography Open Database"}, "ground_state": {"method": "r²SCAN+rVV10", "program": "our DFT code", "energy_above_hull_meV_per_atom": 0, "magnetic_order": "none"}, "run_times": {"this_property": ["Our DFT code, r²SCAN+rVV10 single point with Bader charges (7 atoms, 243 k-points): 17 s on 4 vCPUs (AMD EPYC)."]}}